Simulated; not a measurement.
{"formula": "USi2", "space_group": "I4_1/amd", "property": "a structure, formation energy and energy above competing phases from up to four learned potentials", "method": {"name": "a look by learned potentials, starting from the crystal as relaxed in r²SCAN", "program": "UPET 0.3.1; MACE 0.3.16; ASE 3.30", "run_in": "the learned potential PET-OMATPES", "as_run": ["Learned potentials relaxed the crystal again, with its symmetry kept, so the structure and all values here come from their relaxations and not from DFT's. They give no moments and no gap. This is PET-OMATPES's structure."], "in_general": "Up to four learned potentials, and not DFT, relax the crystal, its elements and its likeliest competing phases: PET-MAD 1.6 and PET-OMATPES, which learned r²SCAN, and PET-OMat and MACE-MPA-0, which learned PBE. The first that suits it gives the values. None has dispersion or tells magnetic orders apart. For nine in ten dense, nonmagnetic crystals, volume was within 1% of r²SCAN's, and energy above competing phases within 25 meV per atom. ASE relaxes each structure, and our own scripts compare their energies. A gas is taken as a solid, with a fixed correction to r²SCAN's gas in the potentials that learned that functional.", "caveats": ["Real samples usually lack some of their Si. This is the ideal structure, with none missing."]}, "notes": ["potential | learned from | space group | volume (Å³ per atom) | formation energy (eV per atom) | height above the lowest mixture (meV per atom) | height above the formula's lowest other listed structure (meV per atom)", "PET-MAD is left out, since it didn't learn U soundly.", "Fixed settings of the potentials' relaxations of a crystal and its competing phases, unless a run says otherwise: BFGS moves the atoms and the cell together, in steps of up to 0.15 Å, until the forces are under 0.003 eV/Å or ten energies in a row lie within 0.04 meV per atom. It stops after 300 steps, or fewer in a cell of over 20 atoms, and has then settled only if its energy moved by under 2 meV per atom in the last fifth of those steps."], "values": {"volume_in_a_learned_potential_at_its_own_relaxed_structure_in_Å³_per_atom": 18.34, "formation_energy_in_a_learned_potential_at_its_own_relaxed_structures_in_eV_per_atom": -0.383, "energy_above_competing_phases_in_a_learned_potential_at_its_own_relaxed_structures_in_meV_per_atom": 31}, "structure": {"origin_choice": 2, "cell": {"a": 3.949, "c": 14.396}, "sites": [["U", "4a", 0, 0.75, 0.125], ["Si", "8e", 0, 0.25, 0.2929]], "relaxed_in": "r²SCAN", "starting_structure": "a calculated one from the Materials Project"}, "notes_on_the_results": {"notes": ["Learned potentials relaxed the crystal again, with its symmetry kept, so the structure and all values here come from their relaxations and not from DFT's. They give no moments and no gap. This is PET-OMATPES's structure.", "Relaxed USi₂: space group I4_1/amd, 6 atoms in the primitive cell, 18.34 Å³ per atom, 8.88 g/cm³", "{\"group\": \"I4_1/amd\", \"origin\": 2, \"cell\": {\"a\": 3.931, \"c\": 14.245}, \"sites\": [[\"U\", \"4a\", 0, 0.75, 0.125], [\"Si\", \"8e\", 0, 0.25, 0.2932]]}", "Neighbours: U has 12 Si (8 at 3.01 and 4 at 3.10 Å). Si has 3 Si (2 at 2.32 and 1 at 2.33 Å) and 6 U (4 at 3.01 and 2 at 3.10 Å). The shortest U–U distance is 3.93 Å.", "PET-OMATPES | r²SCAN | I4_1/amd | 18.34 | −0.383 | 6 | 31", "PET-OMat | PBE | I4_1/amd | 17.88 | −0.328 | 20 | 8", "MACE-MPA-0 | PBE | I4_1/amd | 17.93 | −0.311 | 27 | 8", "Each potential's energies are on its own scale. It relaxed the elements too, and the listed phases that were likeliest to compete: 2 compounds of other formulas and one other structure of this formula. In PET-OMATPES the energy above these competing phases is 31 meV per atom, which is the height above the lowest other listed structure.", "In PET-OMATPES, the lowest mixture is 89% U₃Si₅ (from our own calculations, space group P-62m) and 11% elemental Si (space group Fd-3m), by atoms. In PET-OMat, it is 67% U₃Si₅ (from our own calculations, space group P-62m) and 33% USi₃ (from the Materials Project, space group Pm-3m), by atoms. In MACE-MPA-0, it is 89% USi₃ (from the Materials Project, space group Pm-3m) and 11% elemental U (space group Cmcm), by atoms. In each potential, the formula's lowest other listed structure is USi₂ (from the Materials Project, space group P6/mmm).", "Relaxing the crystal took 11 steps in PET-OMATPES (from PET-OMat's result), 8 steps in PET-OMat and 6 steps in MACE-MPA-0."]}, "run_times": {"this_calculation": ["The learned potentials MACE-MPA-0, PET-OMat and PET-OMATPES, relaxation in each, 7 runs: from 16 s to 30 s (both of those: 6 atoms) on 4 vCPUs (AMD EPYC), summing to 2.9 min.", "The learned potentials MACE-MPA-0, PET-MAD, PET-OMat and PET-OMATPES, relaxation in each (2 atoms): 22 s on 4 vCPUs (AMD EPYC).", "Together these used 13 vCPU-minutes."]}}